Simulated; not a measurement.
{"formula": "MgC2O4", "space_group": "P2_1/c", "property": "refractive index and optical absorption", "method": {"name": "r²SCAN by independent particles, moved to HSE06's gap, without excitons, local fields, phonons or spin–orbit coupling", "program": "dft", "known_error": "In our tests on 54 crystals with direct gaps over 1.2 eV, it missed the refractive index measured below the gap by 3% on average, while Abbe numbers were about a quarter too high, and absorption near the edge was often only half the measured."}, "notes": ["Local fields, which are strong in a molecule or a molecular ion, would lower the index most along its bonds, and can halve the birefringence, though they hardly changed a carbonate's.", "Coordinates of k are in the reciprocal axes of the conventional cell.", "The remaining notes are on the crystal's structure and ground state.", "The gap in r²SCAN is typically 20 to 30% too narrow, by our tests."], "structure": {"cell": {"a": 5.379, "b": 5.023, "c": 6.034, "beta": 119.96}, "sites": [["Mg", "2a", 0, 0, 0], ["C", "4e", 0.4555, 0.1217, 0.9104], ["O", "4e", 0.2009, 0.2058, 0.8196], ["O", "4e", 0.3573, 0.7178, 0.6304]], "relaxed_in": "r²SCAN", "starting_structure": "a calculated one from the Alexandria database"}, "values": {"refractive_index_at_long_wavelengths": 1.67, "electronic_permittivity": 2.78, "refractive_index_at_589_nm": 1.69, "refractive_index_at_589_nm_by_polarisation": {"nearly perpendicular to the ab plane": 1.59, "along b": 1.6, "at 4° from a": 1.85}, "birefringence_at_long_wavelengths": 0.253, "birefringence_at_589_nm": 0.265, "abbe_number": 48, "onset_of_direct_absorption_at_1_per_μm_eV": 5.32, "onset_above_band_gap_eV": 0.03, "onset_of_direct_absorption_at_10_per_μm_eV": 5.98, "direct_absorption_at_589_nm_per_μm": 0, "efficiency_of_an_ideal_solar_cell_0.5_μm_thick_by_direct_absorption_percent": 0.0}, "ground_state": {"method": "r²SCAN", "program": "dft", "energy_above_hull_meV_per_atom": 95, "magnetic_order": "none"}, "notes_on_the_results": {"notes": ["Every transition is moved up by 1.29 eV, which makes the least direct gap 5.30 eV, as in HSE06. That is also its band gap.", "The transition across r²SCAN's least direct gap, at the zone-boundary point k = (0.5, 0, 0), is weak: its Kane energy 2|p|²/m is 0.47 eV, as a mean over polarisations. The first transition at that point whose mean Kane energy is 1 eV or more lies 0.92 eV higher.", "Some polarisation reaches 1 per μm at 5.30 eV, and at 5.82 eV all of them do, a spread of 0.52 eV. The first polarisation lies along b and the last at 6° from a, 90° apart.", "Up to 12 eV, the mean ε₂, smoothed by 0.1 eV, has peaks of 1.5 at 6.2 eV, 3.6 at 7.5 eV and 3.4 at 10.4 eV.", "The onsets share the error of HSE06's gap. In our tests on crystals other than halides to which it gave 4 to 6 eV, HSE06 missed 14 measured band gaps by 0.4 eV on average, nearly always too narrow, and 28 edges of absorption by as much, either way."]}, "run_times": {"this_property": ["HSE06 single point with band energies (14 atoms, 36 k-points, bands at 5 k-points): 8 s on 16 vCPUs (AMD EPYC).", "r²SCAN single point with independent-particle optics (14 atoms, 120 k-points, 60-point k-mesh for the optics, 77 bands, k·p interpolation between the k-points): 28 s on 4 vCPUs (AMD EPYC).", "r²SCAN single point with independent-particle optics (14 atoms, 120 k-points, 1 k-point for the optics, 22 empty bands): 11 s on 4 vCPUs (AMD EPYC).", "Together these used 4.7 vCPU-minutes."]}}